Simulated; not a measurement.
{"formula": "Mg8Pd2In", "space_group": "C2/m", "property": "electric field gradients and quadrupole couplings", "method": {"name": "r²SCAN", "program": "our DFT code", "known_error": "In our tests on 74 crystals, 83 quadrupole couplings of various elements lay typically 10% from the measured ones, and within 25% four times in five, though small ones can be far off."}, "notes": ["The gradients are for atoms at rest. Vzz is the tensor's principal value of largest size. A coupling is the size of eQVzz/h, for the isotope's tabulated quadrupole moment Q (Stone, IAEA, INDC(NDS)-0833, 2021). A site's number counts its element's sites in the structure's order.", "Spin–orbit coupling is left out, which can move the gradients at and beside In. In our tests it moved some heavy elements' by next to nothing, and Bi's in Bi₂Se₃ by over half.", "The gradient at Pd is what is left of large parts that cancel. In our repeats of gradients over 0.3 × 10²¹ V/m² that passed our other checks, our DFT code's and VASP's sizes differed by over a quarter at 3 of 36 sites of Pd and 12 of 55 of Pt."], "caution": "Some of these results are doubtful; see the notes after them.", "structure": {"cell": {"a": 15.122, "b": 4.506, "c": 6.991, "beta": 113.77}, "sites": [["Mg", "4i", 0.1163, 0, 0.4627], ["Mg", "4i", 0.1785, 0, 0.9275], ["Mg", "4i", 0.3266, 0, 0.7505], ["Mg", "4i", 0.4679, 0, 0.2657], ["Pd", "4i", 0.3061, 0, 0.335], ["In", "2a", 0, 0, 0]], "relaxed_in": "r²SCAN", "starting_structure": "a calculated one from the Alexandria database"}, "values": {"sites": {"Mg1": {"Vzz_1e21_V_per_m2": 1.57, "asymmetry": 0.84, "isotope": "25Mg", "quadrupole_coupling_size_MHz": 7.58, "highest_NQR_line_MHz": 2.06}, "Mg2": {"Vzz_1e21_V_per_m2": -0.78, "asymmetry": 0.61, "isotope": "25Mg", "quadrupole_coupling_size_MHz": 3.78, "highest_NQR_line_MHz": 1.07}, "Mg3": {"Vzz_1e21_V_per_m2": 0.46, "asymmetry": 0.49, "isotope": "25Mg", "quadrupole_coupling_size_MHz": 2.22, "highest_NQR_line_MHz": 0.638}, "Mg4": {"Vzz_1e21_V_per_m2": -1.1, "asymmetry": 0.04, "isotope": "25Mg", "quadrupole_coupling_size_MHz": 5.32, "highest_NQR_line_MHz": 1.59}, "Pd": {"Vzz_1e21_V_per_m2": -1.74, "asymmetry": 0.53, "isotope": "105Pd", "quadrupole_coupling_size_MHz": 27.7, "highest_NQR_line_MHz": 7.93}, "In": {"Vzz_1e21_V_per_m2": -6.91, "asymmetry": 0.9, "Vzz_axis": "at 42° to its shortest bond (to Mg)", "isotope": "115In", "quadrupole_coupling_size_MHz": 129, "highest_NQR_line_MHz": 20.0}}}, "ground_state": {"method": "r²SCAN", "program": "our DFT code", "energy_above_hull_meV_per_atom": 12, "magnetic_order": "none"}, "notes_on_the_results": {"notes": ["At In, a coarser mesh of k-points changes the gradient by 12%.", "By Löwdin's projections, In's p orbital along the axis of Vzz holds 1.36 electrons, and the two across it 1.25 each on average. These counts move charge from anions to cations, so they compare only between sites with like neighbours, and to about 0.03 electron. In our tests an imbalance of under 0.2 electron followed the gradient poorly.", "At Mg1, Mg2, Mg3, Mg4 and Pd, a coarser mesh of k-points may change the gradient by up to a quarter, or by 0.04 × 10²¹ V/m² where it is small.", "Where the asymmetry is near 1, Vzz's sign and axis say little."]}, "run_times": {"this_property": ["Our DFT code, r²SCAN single point with electric field gradients, 2 runs (11 atoms): 10 s (432 k-points) and 20 s (972 k-points) on 16 vCPUs (AMD EPYC).", "Our DFT code, r²SCAN single point (11 atoms, 432 k-points): 13 s on 16 vCPUs (AMD EPYC).", "Together these used 11 vCPU-minutes."]}}